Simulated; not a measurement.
{"formula": "MgNb2Co3Bi3", "space_group": "Cc", "property": "orbital make-up of the electronic states", "method": {"name": "r²SCAN, with Löwdin's projections of the states", "program": "our DFT code", "known_error": "In our tests on 61 crystals, our DFT code and VASP agreed within 0.05 eV on a centre and 1 point on a share nine times in ten, but another choice of orbitals often changes a share by 10 to 60% of itself, and typically moves a centre by 0.1 eV, or by 0.3 for an early metal's d and 0.7 for a metal's p."}, "notes": ["Our DFT code projects the states on free atoms' orbitals, made orthogonal by Löwdin's method, and our own script averages over energy, so counts and shares are approximate.", "A shell's centre is the mean energy of the middle 80% of its filled states, over all its element's atoms, and its marks are the means around their 10% and 90% points. Its count includes its share of the bonds, so a formally empty shell has one too.", "Energies are from the valence-band top, and states are counted down to −12 eV, or −17 for Nb 4d, Bi 6s and Bi 6p. A shell may have gaps between its marks, so its centre is a mean and needn't be a level. Weight in a distant band can pull a mark far out, and the centre too.", "The shares of the highest filled and the lowest empty state are means over any states that are degenerate with them. Those within 0.3 eV can differ, since a flatter band nearby can outweigh that state.", "The rest of the states lies in shells that aren't named, such as most elements' outer s, or in no orbital, as between the atoms. Most metals' empty p shells aren't projected on, so their neighbours' counts and shares take in part of that weight.", "These states are calculated without spin–orbit coupling, which would split Bi 6p.", "The remaining notes are on the crystal's structure and ground state.", "r²SCAN puts the magnetic metals Cr, Fe and Co too low in energy beside many of their compounds, so one that has been made can seem unstable, most of all where that element is among its competing phases."], "caution": "The crystal's structure or ground state is in some doubt; see the notes after the results.", "structure": {"cell": {"a": 7.438, "b": 12.885, "c": 7.434, "beta": 109.5}, "sites": [["Mg", "4a", 0, 0.0861, 0], ["Nb", "4a", 0.0004, 0.2514, 0.4909], ["Nb", "4a", 0.4909, 0.0837, 0.4914], ["Co", "4a", 0.1018, 0.4162, 0.3603], ["Co", "4a", 0.1279, 0.2602, 0.8598], ["Co", "4a", 0.138, 0.0952, 0.385], ["Bi", "4a", 0.2348, 0.0811, 0.75], ["Bi", "4a", 0.2504, 0.254, 0.2387], ["Bi", "4a", 0.2559, 0.4223, 0.7422]], "relaxed_in": "r²SCAN", "starting_structure": "a calculated one from the Open Quantum Materials Database"}, "values": {"filled_shells": {"Nb 4d": {"electrons_per_atom": 4.3, "centre_eV": -2.13, "lower_mark_eV": -5.2, "upper_mark_eV": -0.5}, "Co 3d": {"electrons_per_atom": 8.1, "centre_eV": -1.42, "lower_mark_eV": -2.9, "upper_mark_eV": -0.5}, "Bi 6s": {"electrons_per_atom": 1.6, "centre_eV": -11.54, "lower_mark_eV": -12.2, "upper_mark_eV": -8.7}, "Bi 6p": {"electrons_per_atom": 3.7, "centre_eV": -3.45, "lower_mark_eV": -5.3, "upper_mark_eV": -1.0}}, "shares_within_0.3_eV_of_the_valence_band_top_percent": {"Co 3d": 55, "Nb 4d": 21, "Bi 6p": 15, "Bi 6s": 1, "the rest": 8}, "shares_within_0.3_eV_of_the_conduction_band_bottom_percent": {"Nb 4d": 42, "Co 3d": 41, "Bi 6p": 9, "Bi 6s": 3, "the rest": 5}, "shares_of_the_highest_filled_state_percent": {"Co 3d": 56, "Nb 4d": 20, "Bi 6p": 14, "the rest": 9}, "shares_of_the_lowest_empty_state_percent": {"Co 3d": 51, "Nb 4d": 31, "Bi 6p": 10, "Bi 6s": 4, "the rest": 5}}, "ground_state": {"method": "r²SCAN", "program": "our DFT code", "energy_above_hull_meV_per_atom": 68, "magnetic_order": "none"}, "notes_on_the_results": {"notes": ["The remaining notes are on the crystal's structure and ground state.", "Spin–orbit coupling narrows the gap in r²SCAN little, if at all. In our tests on such compounds of Pb, Bi or Po, that gap was typically 20 to 30% narrower than HSE06's, which may itself be too wide."]}, "run_times": {"this_property": ["Our DFT code, r²SCAN single point with density of states (18 atoms, 4×4×4 k-mesh, 648-point k-mesh for the density of states): 2.0 min on 16 vCPUs (AMD EPYC)."]}}